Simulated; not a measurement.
{"fragment": "Ru(CH2CHCH2)2(cod)", "formula": "RuC14H22", "covered_by": "H*, 16 in the cell, or 10.1 a nm²", "abbreviations": {"cod": "1,5-cyclooctadiene, C8H12"}, "face": "Ru(0001)", "about": "Part of a network of reactions for the thermal atomic layer deposition of Ru on itself. The slab was cut from the crystal at rev-vdW-DF2's lattice (a = 2.711, c = 4.276 Å), and is 6.4 Å thick, with its lowest 50% of atoms held. In rev-vdW-DF2's tests of this slab with Cl, CO and an adatom, a finer k-mesh than the energies' moved an energy of adsorption by up to 0.01 eV (0.5%), a wider cell (where the site was the same) by 0.01 eV (0.6%), and more held layers by 0.07 eV (3.3%), where the percentages are of those energies' mean size.", "method": "Plane-wave PAW DFT in our DFT code. rev-vdW-DF2 made the structures and vibrations, from starts that learned potentials proposed, and r²SCAN+rVV10, optB88-vdW and RPBE are single points on those structures. optB88-vdW is close kin to rev-vdW-DF2, so their agreement shows little. RPBE has no dispersion, so it binds large fragments too weakly, to the slab and to each other. A star marks what is adsorbed. Energies are electronic, with no zero-point energy unless they say so. PET-MAD ran with D3 dispersion. The slab is Ru100, with its lowest 50 atoms held, in a cell of 1.59 nm² by 27.5 Å, with a dipole correction. Its k-mesh is 2×2 shifted for structures and 3×3 shifted for energies, which are extrapolated from a Gaussian smearing of 0.2 eV. Each energy had a search for lower electronic states. rev-vdW-DF2's also tested for a magnet, and the other methods have spin only where it found one. In a bond or a structure the slab's atoms are marked (s) and the layer's (l), and z is from the slab's highest atom under the layer alone. Atoms count as bonded within 1.22 times the sum of their covalent radii plus 0.1 Å, and hollows of different stacking aren't told apart. Wavenumbers are with the slab held still, so by the reduced mass the stretch of a bond to one of its atoms is too low, by up to about half where that atom is much the lighter. The layer is held still too, so the stretch of a heavy atom's bond to one of its light atoms can be several times too low. The layer's copies are spectators, and whatever the equation names is added to them. Every structure has that same count, which stay whole on the slab but are arranged anew, and its energy is taken against the layer alone, as its own search arranged it, which needn't be the lowest way. What is added can squeeze the spectators into the rest of a small cell, which can cost more than on a wide face at this coverage. Only a metal atom that is added, bare or in a complex, may bond to spectators, and not if one of its ligands is their like. Any other bond to one counts as another species, and so as another step. Whether such a layer would form, or last at a process's temperature, isn't tested here.", "the_layer_alone_in_rev-vdW-DF2": {"copies_by_their_bonds": {"H to 3 Ru": 16}}, "known_errors": ["Against 9 binding energies of H, O and small molecules on Ru, Rh and Ir, derived from measurements, the mean absolute error was 0.33 eV (29% of the mean size) in rev-vdW-DF2, 0.49 (43%) in r²SCAN+rVV10, 0.33 (29%) in optB88-vdW and 0.29 (25%) in RPBE. In rev-vdW-DF2, all of them were too strong. RPBE's error is mostly that of NH₃ and two alkanes, which it binds too weakly or not at all. In rev-vdW-DF2, 7 differences between them of over 0.2 eV (0.61 on average) were 25% off, and 100% had the right sign. So rev-vdW-DF2 missed our pass mark (0.2 eV and 25%, with differences under 50% off and 85% right in sign). Trends between faces are barely tested. No measured case had a halogen, a precursor or a large ligand, or was on Mo or a compound.", "In all 26 whole reactions that were checked against tabulated enthalpies (of metal halides, carbonyls and RuO₄), all four methods put the way from the gaseous precursor to the film too far uphill, by a mean 1.6 to 1.9 eV a molecule (47% to 57% of the mean size). Their spread doesn't show this error, and how it's shared among the steps is unknown.", "That check is of clean faces. Among spectators only two values were checked, water's binding among O on Ru and CO's barrier to burning among O on Rh (with 0.44 of a layer, against the measured 0.5), and the mean absolute error was 0.18 eV (20% of the mean size) in rev-vdW-DF2, 0.33 (37%) in r²SCAN+rVV10, 0.18 (21%) in optB88-vdW and 0.27 (30%) in RPBE. These are too few for a pass.", "A lower arrangement may exist. A fragment that is no step's reactant has seldom had such a start.", "Of 161 random states and tops on covered faces, a search twice as long from another seed found one lower by over 0.1 eV for 29 (18%), by 1.12 eV at most, and only a higher one for 25. It found one for 1 of the 2 that had none.", "In 14 random cases with no spin in the narrower cells, VASP's r²SCAN+rVV10 gave the saddles' heights over their two ends within 0.008 eV of this program's on average (1.0% of their mean size), and 0.04 eV at worst."], "search": "The learned potential PET-MAD relaxed 56 starts, and then 32 changes to the lowest. The starts brought the free molecule down onto the layer or into a hole in it, or took its poses from the clean face, so a lower form may lie behind a barrier. Another learned potential relaxed the lowest again. DFT relaxed 5 of the proposed structures.", "reaction": "Ru(CH2CHCH2)2(cod)(g) → Ru(CH2CHCH2)2(cod)*", "its_energy_eV": {"covered": {"rev-vdW-DF2": -1.26, "r²SCAN+rVV10": -1.63, "optB88-vdW": -1.33, "RPBE": 0.57, "range": "2.20 eV, 184% of their mean size (0.37 eV without RPBE)", "signs": "differ, but only by RPBE's"}, "clean": {"rev-vdW-DF2": -1.47, "r²SCAN+rVV10": -1.88, "optB88-vdW": -1.45, "RPBE": 0.48}}, "rise_from_the_clean_face_eV": {"rev-vdW-DF2": 0.21, "r²SCAN+rVV10": 0.25, "optB88-vdW": 0.13, "RPBE": 0.09, "range": "0.16 eV, 94% of their mean size (0.12 eV without RPBE)", "signs": "agree"}, "in_rev-vdW-DF2": {"bonded": "C to 1 Ru (×2)", "bonded_on_the_clean_face": "C to 2 Ru; H to 1 Ru; C to 1 Ru", "bonds_to_the_slab_Å": {"C10–Ru(s)": [2.45], "C15–Ru(s)": [2.32]}, "own_bonds_Å": {"Ru1–C2": 2.21, "Ru1–C5": 2.19, "C2–C5": 1.42, "Ru1–C7": 2.25, "C5–C7": 1.41, "Ru1–C10": 2.24, "Ru1–C13": 2.28, "C10–C13": 1.44, "Ru1–C15": 2.39, "C13–C15": 1.44, "Ru1–C18": 2.21, "Ru1–C20": 2.2, "C18–C20": 1.41, "C20–C22": 1.51, "C22–C25": 1.54, "Ru1–C28": 2.2, "C25–C28": 1.52, "Ru1–C30": 2.2, "C28–C30": 1.41, "C30–C32": 1.51, "C18–C35": 1.52, "C32–C35": 1.54}, "bader_charge_e": 0.11, "bader_charges_e": {"Ru1": 0.76, "C2": -0.1, "C5": -0.07, "C7": -0.12, "C10": -0.24, "C13": -0.13, "C15": -0.23, "C18": -0.14, "C20": -0.08, "C22": 0.06, "C25": 0.05, "C28": -0.1, "C30": -0.1, "C32": 0.05, "C35": 0.04}, "work_function_eV": {"the_layer_alone": 5.28, "with_it": 4.05}, "wavenumbers_cm-1": "33 35 46 56 66 73 133 139 174 190 197 212 224 241 259 276 293 296 321 325 336 363 383 387 396 448 455 477 504 557 574 683 686 691 762 773 776 779 787 805 822 825 830 855 860 879 884 910 917 927 937 962 967 969 982 988 991 1000 1008 1061 1083 1125 1144 1165 1175 1179 1201 1205 1215 1220 1232 1283 1287 1313 1318 1342 1351 1355 1395 1406 1412 1424 1431 1438 1454 1457 1464 1468 1492 2841 2895 2902 2930 2939 2940 2954 2960 2972 2989 2997 3017 3019 3021 3025 3029 3035 3038 3072 3106 3111 3119", "to_the_nearest_spectators_Å": ["H14–H(l) 2.34", "H36–H(l) 2.39", "H14–H(l) 2.59"], "structure_Å": "Ru1 0.00 0.00 4.23; C2 -1.56 -0.80 5.57; H3 -1.20 -0.78 6.60; H4 -2.02 -1.75 5.28; C5 -2.04 0.38 4.94; H6 -2.80 0.30 4.15; C7 -1.33 1.59 5.10; H8 -0.89 1.86 6.06; H9 -1.60 2.44 4.47; C10 -1.02 -0.79 2.41; H11 -2.04 -1.16 2.58; H12 -0.29 -1.55 2.09; C13 -0.85 0.63 2.21; H14 -1.75 1.24 2.33; C15 0.40 1.34 2.29; H16 1.37 0.86 2.24; H17 0.37 2.40 2.56; C18 1.73 -1.19 3.54; H19 1.62 -1.38 2.46; C20 0.95 -1.98 4.41; H21 0.28 -2.72 3.94; C22 1.34 -2.30 5.83; H23 2.13 -3.08 5.83; H24 0.47 -2.74 6.33; C25 1.80 -1.05 6.60; H26 1.58 -1.19 7.67; H27 2.89 -0.93 6.54; C28 1.12 0.22 6.12; H29 0.46 0.68 6.86; C30 1.67 1.10 5.16; H31 1.39 2.16 5.22; C32 2.97 0.84 4.43; H33 3.83 1.08 5.10; H34 3.06 1.55 3.59; C35 3.08 -0.60 3.90; H36 3.72 -0.61 3.00; H37 3.59 -1.25 4.63; Ru(s) -1.17 -0.92 -0.03; Ru(s) 0.19 1.43 -0.02; H(l) -2.51 3.02 1.02; H(l) 4.19 0.65 1.03; H(l) -3.89 0.60 1.03"}, "doubts": ["Some of these results are doubtful; see the notes after them."], "notes_on_the_results": {"doubts": ["On PET-MAD 13 of 112 starts of Ru(CH2CHCH2)2(cod)* on the clean face broke up, so it may split as it lands. Its state is only the lowest that stayed whole."]}, "run_times": ["a search for a fragment's layers with the learned potential PET-MAD (138 atoms): 2,236 s on 16 vCPUs (AMD EPYC).", "anneals by molecular dynamics, and relaxations with a learned potential, and not DFT (116 atoms): 110 s on one shared H100.", "relaxations with a learned potential, and not DFT, 2 runs (116 to 153 atoms): 1 to 2 s each on one shared H100.", "rev-vdW-DF2 relaxation of a slab in our DFT code, 10 runs (116 to 153 atoms): 65 to 1,934 s each on 16 vCPUs (AMD EPYC, Intel Xeon).", "rev-vdW-DF2 single point on a slab in our DFT code, with a search for lower electronic states, 4 runs (116 to 153 atoms): 39 to 985 s each on 16 vCPUs (AMD EPYC).", "a search for a fragment's poses with the learned potential PET-MAD (137 atoms): 1,658 s on 16 vCPUs (Intel Xeon).", "a search for a fragment's poses among spectators with the learned potential PET-MAD (153 atoms): 697 s on 16 vCPUs (Intel Xeon).", "r²SCAN+rVV10 single point on a slab in our DFT code, with a search for lower electronic states, 2 runs (116 to 153 atoms): 326 to 490 s each on 16 vCPUs (AMD EPYC).", "optB88-vdW single point on a slab in our DFT code, with a search for lower electronic states, 2 runs (116 to 153 atoms): 128 to 174 s each on 16 vCPUs (AMD EPYC, Intel Xeon).", "RPBE single point on a slab in our DFT code, with a search for lower electronic states, 2 runs (116 to 153 atoms): 71 to 157 s each on 16 vCPUs (AMD EPYC).", "a run of our DFT code that needed more memory (153 atoms): 2,297 s on 16 vCPUs (Intel Xeon).", "rev-vdW-DF2 single point on a slab in our DFT code, with a search for lower electronic states (153 atoms): 519 s on 32 vCPUs (AMD EPYC).", "rev-vdW-DF2 force constants of an adsorbate by finite differences in our DFT code, 7 runs (153 atoms): 1,337 to 2,503 s each on 16 vCPUs (AMD EPYC, Intel Xeon)."]}